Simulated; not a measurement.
{"series": "the Si vacancy in a stack of SiO₂ on relaxed Si₀.₅Ge₀.₅(001), by its depth at interface 2, relaxed Si₀.₅Ge₀.₅(001) under SiO₂", "what_changes": "its depth, and with it the local bonds and strain, and the potential of any built-in field, which in a glass is an accident of this small cell", "about": "These values are gathered from the members' own records, and the series may have further members that aren't given here. A pair of members is compared in the methods that have both. The methods disagree on it if two put it in opposite orders, each by more than any stated margin, and it's otherwise too close to tell if one is within that margin. Signs are counted likewise. A percentage is null where the mean size is within the margin. Agreement between methods doesn't show that they're right.", "quantities": [{"quantity": "the level +2/+1, in eV over the valence edge of Si₀.₅Ge₀.₅", "methods_and_checks": ["Plane-wave PAW DFT, with waves that fade out about a cutoff of 510 eV and end at 561, the one k-point (¼, ¼, ¼) and 0.01 eV of Gaussian smearing. The meta-GGA r²SCAN and the screened hybrid HSE06 each relaxed all the atoms, at a fixed lattice. Each cell is a periodic stack of 200 to 350 atoms or so, and a charge's images are corrected for in a model of layered dielectrics. Each charge has the lowest form that a search found near that site with the charge kept at the defect. Where a level lies outside the stack's gap, one of its charges is only metastable, and may lie several eV over a form that gives its carrier to the bands. A layer's band edges are calculated apart, in the same functional on a k-mesh, and lined up by the potential at its inner atoms. They are the bulk material's, and lack a thin layer's confinement, though a monolayer's are those of the lone sheet. A crystal's have r²SCAN's shift from spin–orbit coupling, which nothing else has, and a glass's lie in the tails of its bands. Against 10 measured levels of dangling bonds at Si and SiC under SiO₂, HSE06 was 0.58 eV off on average (28% of the gap). That failed our check, as it did no better between like cases than predicting no change. On Si its +1/0 levels were on average 0.31 eV too low (28%), and its 0/−1 levels 0.13 eV too high (12%). On SiC those of a C adatom over a second-layer C, which may not be the measured centre, were 2.01 eV too high (62%). Against 46 measured levels of main-group defects in bulk crystals, placed in the middle of such stacks' channels, HSE06 gave a value for 43, and was 0.13 eV off on average (7% of the gap). That missed our marks, but beat predicting no change between like cases. Against 24 measured levels of transition metals placed likewise, HSE06 was 0.18 eV off on average (13% of the gap). That passed our check. Against 9 measured levels in insulators, which are less surely assigned, HSE06 gave a value for 7, and was 0.54 eV off on average (8% of the insulator's calculated gap), mostly too low. That missed our marks, but beat predicting no change between like cases. Against 36 measured valence offsets at insulators, HSE06 was 0.73 eV off on average (36% of their size), mostly too low. That missed our marks, but beat predicting no change between like cases. HSE06's isotropic hyperfine couplings were a median of 22% from 9 measured ones. That missed our marks, but beat predicting no change between like cases."], "members": [{"member": "0.8 Å into the Si₀.₅Ge₀.₅ from interface 2, relaxed Si₀.₅Ge₀.₅(001) under SiO₂ (at Si1, which was bonded to two O, one Ge and one Si)", "note": "In HSE06's charge −1 and −2 a neighbouring Si has moved into the vacant site and left its own, which makes another defect. So a level between such a charge and another joins two different defects. In HSE06 these atoms have left their sites in the clean stack, by up to 2.4 Å: in charge +2 and +1, O144. The energies and levels of such a charge include that rearrangement. In charge +1 and 0 the atoms ended in different forms in HSE06 and r²SCAN, so part of their difference is one of structure. A cell of twice the area moves HSE06's energy of charge −1 by -0.16 eV, so the values aren't converged to better than that.", "HSE06": -0.34, "HISS": -0.34, "TASK": -0.54, "r²SCAN": -0.43}, {"member": "1.8 Å into the Si₀.₅Ge₀.₅ from interface 2, relaxed Si₀.₅Ge₀.₅(001) under SiO₂ (at Si10, which was bonded to two Si, one Ge and one O)", "note": "In HSE06's charge +2 and +1 a neighbouring O has moved into the vacant site and left its own, which makes another defect. So a level between such a charge and another joins two different defects. In HSE06 these atoms have left their sites in the clean stack, by up to 2.3 Å: in charge +1, O110. The energies and levels of such a charge include that rearrangement. A cell of twice the area moves HSE06's energy of charge 0 by -0.32 eV and −1 by -0.15 eV, so the values aren't converged to better than that.", "HSE06": -0.31, "HISS": -0.27, "TASK": -0.58, "r²SCAN": -0.48}], "agreement": {"margin": 0.05, "HISS against HSE06": {"on_each_member's_sign": {"agree": 2, "disagree": 0}, "on_each_pair's_order": {"agree": 0, "disagree": 0, "too_close_to_tell": 1}, "mean_difference": 0.02, "mean_absolute_difference_as_percent_of_the_mean_size": 6.2, "mean_absolute_difference_in_changes_between_members_as_percent_of_their_mean_size": null}, "TASK against HSE06": {"on_each_member's_sign": {"agree": 2, "disagree": 0}, "on_each_pair's_order": {"agree": 0, "disagree": 0, "too_close_to_tell": 1}, "mean_difference": -0.235, "mean_absolute_difference_as_percent_of_the_mean_size": 72.3, "mean_absolute_difference_in_changes_between_members_as_percent_of_their_mean_size": null}, "r²SCAN against HSE06": {"on_each_member's_sign": {"agree": 2, "disagree": 0}, "on_each_pair's_order": {"agree": 0, "disagree": 0, "too_close_to_tell": 1}, "mean_difference": -0.13, "mean_absolute_difference_as_percent_of_the_mean_size": 40.0, "mean_absolute_difference_in_changes_between_members_as_percent_of_their_mean_size": null}}}, {"quantity": "the level +1/0, in eV over the valence edge of Si₀.₅Ge₀.₅", "methods_and_checks": ["Plane-wave PAW DFT, with waves that fade out about a cutoff of 510 eV and end at 561, the one k-point (¼, ¼, ¼) and 0.01 eV of Gaussian smearing. The meta-GGA r²SCAN and the screened hybrid HSE06 each relaxed all the atoms, at a fixed lattice. Each cell is a periodic stack of 200 to 350 atoms or so, and a charge's images are corrected for in a model of layered dielectrics. Each charge has the lowest form that a search found near that site with the charge kept at the defect. Where a level lies outside the stack's gap, one of its charges is only metastable, and may lie several eV over a form that gives its carrier to the bands. A layer's band edges are calculated apart, in the same functional on a k-mesh, and lined up by the potential at its inner atoms. They are the bulk material's, and lack a thin layer's confinement, though a monolayer's are those of the lone sheet. A crystal's have r²SCAN's shift from spin–orbit coupling, which nothing else has, and a glass's lie in the tails of its bands. Against 10 measured levels of dangling bonds at Si and SiC under SiO₂, HSE06 was 0.58 eV off on average (28% of the gap). That failed our check, as it did no better between like cases than predicting no change. On Si its +1/0 levels were on average 0.31 eV too low (28%), and its 0/−1 levels 0.13 eV too high (12%). On SiC those of a C adatom over a second-layer C, which may not be the measured centre, were 2.01 eV too high (62%). Against 46 measured levels of main-group defects in bulk crystals, placed in the middle of such stacks' channels, HSE06 gave a value for 43, and was 0.13 eV off on average (7% of the gap). That missed our marks, but beat predicting no change between like cases. Against 24 measured levels of transition metals placed likewise, HSE06 was 0.18 eV off on average (13% of the gap). That passed our check. Against 9 measured levels in insulators, which are less surely assigned, HSE06 gave a value for 7, and was 0.54 eV off on average (8% of the insulator's calculated gap), mostly too low. That missed our marks, but beat predicting no change between like cases. Against 36 measured valence offsets at insulators, HSE06 was 0.73 eV off on average (36% of their size), mostly too low. That missed our marks, but beat predicting no change between like cases. HSE06's isotropic hyperfine couplings were a median of 22% from 9 measured ones. That missed our marks, but beat predicting no change between like cases."], "members": [{"member": "0.8 Å into the Si₀.₅Ge₀.₅ from interface 2, relaxed Si₀.₅Ge₀.₅(001) under SiO₂ (at Si1, which was bonded to two O, one Ge and one Si)", "note": "In HSE06's charge −1 and −2 a neighbouring Si has moved into the vacant site and left its own, which makes another defect. So a level between such a charge and another joins two different defects. In HSE06 these atoms have left their sites in the clean stack, by up to 2.4 Å: in charge +2 and +1, O144. The energies and levels of such a charge include that rearrangement. In charge +1 and 0 the atoms ended in different forms in HSE06 and r²SCAN, so part of their difference is one of structure. A cell of twice the area moves HSE06's energy of charge −1 by -0.16 eV, so the values aren't converged to better than that.", "HSE06": -0.22, "HISS": 0.05, "TASK": -0.32, "r²SCAN": -0.38}, {"member": "1.8 Å into the Si₀.₅Ge₀.₅ from interface 2, relaxed Si₀.₅Ge₀.₅(001) under SiO₂ (at Si10, which was bonded to two Si, one Ge and one O)", "note": "In HSE06's charge +2 and +1 a neighbouring O has moved into the vacant site and left its own, which makes another defect. So a level between such a charge and another joins two different defects. In HSE06 these atoms have left their sites in the clean stack, by up to 2.3 Å: in charge +1, O110. The energies and levels of such a charge include that rearrangement. A cell of twice the area moves HSE06's energy of charge 0 by -0.32 eV and −1 by -0.15 eV, so the values aren't converged to better than that.", "HSE06": 0.03, "HISS": 0.37, "TASK": -0.23, "r²SCAN": -0.28}, {"member": "3.3 Å into the Si₀.₅Ge₀.₅ from interface 2, relaxed Si₀.₅Ge₀.₅(001) under SiO₂ (at Si17, which was bonded to two Ge and two Si)", "note": "In r²SCAN charge 0 lies 0.98 eV lower, by its relaxation alone, once the defect has moved to a site nearby, which isn't counted here. In r²SCAN charge −1 lies 0.94 eV lower, by its relaxation alone, once the defect has moved to a site nearby, which isn't counted here. In r²SCAN charge −2 lies 0.93 eV lower, by its relaxation alone, once the defect has moved to a site nearby, which isn't counted here. In HSE06 these atoms have left their sites in the clean stack, by up to 2.8 Å: in charge 0, Si6. The energies and levels of such a charge include that rearrangement. In charge 0 the atoms ended in different forms in HSE06 and r²SCAN, so part of their difference is one of structure.", "HSE06": -0.23, "HISS": -0.05, "TASK": -0.49, "r²SCAN": -0.22}, {"member": "4.9 Å into the Si₀.₅Ge₀.₅ from interface 2, relaxed Si₀.₅Ge₀.₅(001) under SiO₂ (at Si30, which was bonded to two Ge and two Si)", "note": "In HSE06's charge −2 every held start rebonded, so that the defect left the site at which it was made, or spread into the glass. A level to a charge that stayed includes that rearrangement, which needn't be undone when the carrier returns. In r²SCAN charge −1 lies 0.91 eV lower, by its relaxation alone, once the defect has moved to a site nearby, which isn't counted here. In HSE06's charge −2 the defect's rebonding has left Ge24 short of a bond, about 5 Å away and 3.2 Å into the Si₀.₅Ge₀.₅ from interface 2, relaxed Si₀.₅Ge₀.₅(001) under SiO₂. A carrier on such an atom counts as staying at the defect, but the place given and the model of the images don't follow it there. A cell of twice the area moves HSE06's energy of charge +1 by +0.24 eV, so the values aren't converged to better than that.", "HSE06": -0.26, "HISS": -0.04, "TASK": -0.46, "r²SCAN": -0.32}, {"member": "8.9 Å into the Si₀.₅Ge₀.₅ from interface 2, relaxed Si₀.₅Ge₀.₅(001) under SiO₂ (at Si51, which was bonded to two Ge and two Si)", "note": "In r²SCAN charge −3 lies 0.27 eV lower, by its relaxation alone, once the defect has moved to a site nearby, which isn't counted here. In charge −4 the atoms ended in different forms in HSE06 and r²SCAN, so part of their difference is one of structure. A cell of twice the area moves HSE06's energy of charge −1 by +0.15 eV, so the values aren't converged to better than that.", "HSE06": -0.05, "HISS": 0.05, "TASK": -0.22, "r²SCAN": -0.21}], "agreement": {"margin": 0.05, "HISS against HSE06": {"on_each_member's_sign": {"agree": 0, "disagree": 0, "too_close_to_tell": 5}, "on_each_pair's_order": {"agree": 6, "disagree": 0, "too_close_to_tell": 4}, "mean_difference": 0.222, "mean_absolute_difference_as_percent_of_the_mean_size": 140.5, "mean_absolute_difference_in_changes_between_members_as_percent_of_their_mean_size": 75.0}, "TASK against HSE06": {"on_each_member's_sign": {"agree": 3, "disagree": 0, "too_close_to_tell": 2}, "on_each_pair's_order": {"agree": 6, "disagree": 0, "too_close_to_tell": 4}, "mean_difference": -0.198, "mean_absolute_difference_as_percent_of_the_mean_size": 125.3, "mean_absolute_difference_in_changes_between_members_as_percent_of_their_mean_size": 53.9}, "r²SCAN against HSE06": {"on_each_member's_sign": {"agree": 3, "disagree": 0, "too_close_to_tell": 2}, "on_each_pair's_order": {"agree": 3, "disagree": 2, "too_close_to_tell": 5}, "mean_difference": -0.136, "mean_absolute_difference_as_percent_of_the_mean_size": 88.6, "mean_absolute_difference_in_changes_between_members_as_percent_of_their_mean_size": 97.4}}}, {"quantity": "the level 0/−1, in eV over the valence edge of Si₀.₅Ge₀.₅", "methods_and_checks": ["Plane-wave PAW DFT, with waves that fade out about a cutoff of 510 eV and end at 561, the one k-point (¼, ¼, ¼) and 0.01 eV of Gaussian smearing. The meta-GGA r²SCAN and the screened hybrid HSE06 each relaxed all the atoms, at a fixed lattice. Each cell is a periodic stack of 200 to 350 atoms or so, and a charge's images are corrected for in a model of layered dielectrics. Each charge has the lowest form that a search found near that site with the charge kept at the defect. Where a level lies outside the stack's gap, one of its charges is only metastable, and may lie several eV over a form that gives its carrier to the bands. A layer's band edges are calculated apart, in the same functional on a k-mesh, and lined up by the potential at its inner atoms. They are the bulk material's, and lack a thin layer's confinement, though a monolayer's are those of the lone sheet. A crystal's have r²SCAN's shift from spin–orbit coupling, which nothing else has, and a glass's lie in the tails of its bands. Against 10 measured levels of dangling bonds at Si and SiC under SiO₂, HSE06 was 0.58 eV off on average (28% of the gap). That failed our check, as it did no better between like cases than predicting no change. On Si its +1/0 levels were on average 0.31 eV too low (28%), and its 0/−1 levels 0.13 eV too high (12%). On SiC those of a C adatom over a second-layer C, which may not be the measured centre, were 2.01 eV too high (62%). Against 46 measured levels of main-group defects in bulk crystals, placed in the middle of such stacks' channels, HSE06 gave a value for 43, and was 0.13 eV off on average (7% of the gap). That missed our marks, but beat predicting no change between like cases. Against 24 measured levels of transition metals placed likewise, HSE06 was 0.18 eV off on average (13% of the gap). That passed our check. Against 9 measured levels in insulators, which are less surely assigned, HSE06 gave a value for 7, and was 0.54 eV off on average (8% of the insulator's calculated gap), mostly too low. That missed our marks, but beat predicting no change between like cases. Against 36 measured valence offsets at insulators, HSE06 was 0.73 eV off on average (36% of their size), mostly too low. That missed our marks, but beat predicting no change between like cases. HSE06's isotropic hyperfine couplings were a median of 22% from 9 measured ones. That missed our marks, but beat predicting no change between like cases."], "members": [{"member": "0.8 Å into the Si₀.₅Ge₀.₅ from interface 2, relaxed Si₀.₅Ge₀.₅(001) under SiO₂ (at Si1, which was bonded to two O, one Ge and one Si)", "note": "In HSE06's charge −1 and −2 a neighbouring Si has moved into the vacant site and left its own, which makes another defect. So a level between such a charge and another joins two different defects. In HSE06 these atoms have left their sites in the clean stack, by up to 2.4 Å: in charge +2 and +1, O144. The energies and levels of such a charge include that rearrangement. In charge +1 and 0 the atoms ended in different forms in HSE06 and r²SCAN, so part of their difference is one of structure. A cell of twice the area moves HSE06's energy of charge −1 by -0.16 eV, so the values aren't converged to better than that.", "HSE06": 0.32, "HISS": 0.46, "TASK": 0.1, "r²SCAN": 0.02}, {"member": "1.8 Å into the Si₀.₅Ge₀.₅ from interface 2, relaxed Si₀.₅Ge₀.₅(001) under SiO₂ (at Si10, which was bonded to two Si, one Ge and one O)", "note": "In HSE06's charge +2 and +1 a neighbouring O has moved into the vacant site and left its own, which makes another defect. So a level between such a charge and another joins two different defects. In HSE06 these atoms have left their sites in the clean stack, by up to 2.3 Å: in charge +1, O110. The energies and levels of such a charge include that rearrangement. A cell of twice the area moves HSE06's energy of charge 0 by -0.32 eV and −1 by -0.15 eV, so the values aren't converged to better than that.", "HSE06": 0.24, "HISS": 0.41, "TASK": 0.1, "r²SCAN": 0.01}, {"member": "3.3 Å into the Si₀.₅Ge₀.₅ from interface 2, relaxed Si₀.₅Ge₀.₅(001) under SiO₂ (at Si17, which was bonded to two Ge and two Si)", "note": "In r²SCAN charge 0 lies 0.98 eV lower, by its relaxation alone, once the defect has moved to a site nearby, which isn't counted here. In r²SCAN charge −1 lies 0.94 eV lower, by its relaxation alone, once the defect has moved to a site nearby, which isn't counted here. In r²SCAN charge −2 lies 0.93 eV lower, by its relaxation alone, once the defect has moved to a site nearby, which isn't counted here. In HSE06 these atoms have left their sites in the clean stack, by up to 2.8 Å: in charge 0, Si6. The energies and levels of such a charge include that rearrangement. In charge 0 the atoms ended in different forms in HSE06 and r²SCAN, so part of their difference is one of structure.", "HSE06": 0.39, "HISS": 0.6, "TASK": 0.41, "r²SCAN": 0.08}, {"member": "4.9 Å into the Si₀.₅Ge₀.₅ from interface 2, relaxed Si₀.₅Ge₀.₅(001) under SiO₂ (at Si30, which was bonded to two Ge and two Si)", "note": "In HSE06 these two charges are never the lowest together. In HSE06's charge −2 every held start rebonded, so that the defect left the site at which it was made, or spread into the glass. A level to a charge that stayed includes that rearrangement, which needn't be undone when the carrier returns. In r²SCAN charge −1 lies 0.91 eV lower, by its relaxation alone, once the defect has moved to a site nearby, which isn't counted here. In HSE06's charge −2 the defect's rebonding has left Ge24 short of a bond, about 5 Å away and 3.2 Å into the Si₀.₅Ge₀.₅ from interface 2, relaxed Si₀.₅Ge₀.₅(001) under SiO₂. A carrier on such an atom counts as staying at the defect, but the place given and the model of the images don't follow it there. A cell of twice the area moves HSE06's energy of charge +1 by +0.24 eV, so the values aren't converged to better than that.", "HSE06": 0.56, "HISS": 0.72, "TASK": 0.49, "r²SCAN": 0.32}, {"member": "8.9 Å into the Si₀.₅Ge₀.₅ from interface 2, relaxed Si₀.₅Ge₀.₅(001) under SiO₂ (at Si51, which was bonded to two Ge and two Si)", "note": "In r²SCAN charge −3 lies 0.27 eV lower, by its relaxation alone, once the defect has moved to a site nearby, which isn't counted here. In charge −4 the atoms ended in different forms in HSE06 and r²SCAN, so part of their difference is one of structure. A cell of twice the area moves HSE06's energy of charge −1 by +0.15 eV, so the values aren't converged to better than that.", "HSE06": 0.27, "HISS": 0.68, "TASK": 0.19, "r²SCAN": 0.09}], "agreement": {"margin": 0.05, "HISS against HSE06": {"on_each_member's_sign": {"agree": 5, "disagree": 0}, "on_each_pair's_order": {"agree": 5, "disagree": 1, "too_close_to_tell": 4}, "mean_difference": 0.218, "mean_absolute_difference_as_percent_of_the_mean_size": 61.2, "mean_absolute_difference_in_changes_between_members_as_percent_of_their_mean_size": 77.6}, "TASK against HSE06": {"on_each_member's_sign": {"agree": 5, "disagree": 0}, "on_each_pair's_order": {"agree": 7, "disagree": 0, "too_close_to_tell": 3}, "mean_difference": -0.098, "mean_absolute_difference_as_percent_of_the_mean_size": 29.8, "mean_absolute_difference_in_changes_between_members_as_percent_of_their_mean_size": 72.4}, "r²SCAN against HSE06": {"on_each_member's_sign": {"agree": 3, "disagree": 0, "too_close_to_tell": 2}, "on_each_pair's_order": {"agree": 6, "disagree": 0, "too_close_to_tell": 4}, "mean_difference": -0.252, "mean_absolute_difference_as_percent_of_the_mean_size": 70.8, "mean_absolute_difference_in_changes_between_members_as_percent_of_their_mean_size": 43.4}}}, {"quantity": "the level −1/−2, in eV over the valence edge of Si₀.₅Ge₀.₅", "methods_and_checks": ["Plane-wave PAW DFT, with waves that fade out about a cutoff of 510 eV and end at 561, the one k-point (¼, ¼, ¼) and 0.01 eV of Gaussian smearing. The meta-GGA r²SCAN and the screened hybrid HSE06 each relaxed all the atoms, at a fixed lattice. Each cell is a periodic stack of 200 to 350 atoms or so, and a charge's images are corrected for in a model of layered dielectrics. Each charge has the lowest form that a search found near that site with the charge kept at the defect. Where a level lies outside the stack's gap, one of its charges is only metastable, and may lie several eV over a form that gives its carrier to the bands. A layer's band edges are calculated apart, in the same functional on a k-mesh, and lined up by the potential at its inner atoms. They are the bulk material's, and lack a thin layer's confinement, though a monolayer's are those of the lone sheet. A crystal's have r²SCAN's shift from spin–orbit coupling, which nothing else has, and a glass's lie in the tails of its bands. Against 10 measured levels of dangling bonds at Si and SiC under SiO₂, HSE06 was 0.58 eV off on average (28% of the gap). That failed our check, as it did no better between like cases than predicting no change. On Si its +1/0 levels were on average 0.31 eV too low (28%), and its 0/−1 levels 0.13 eV too high (12%). On SiC those of a C adatom over a second-layer C, which may not be the measured centre, were 2.01 eV too high (62%). Against 46 measured levels of main-group defects in bulk crystals, placed in the middle of such stacks' channels, HSE06 gave a value for 43, and was 0.13 eV off on average (7% of the gap). That missed our marks, but beat predicting no change between like cases. Against 24 measured levels of transition metals placed likewise, HSE06 was 0.18 eV off on average (13% of the gap). That passed our check. Against 9 measured levels in insulators, which are less surely assigned, HSE06 gave a value for 7, and was 0.54 eV off on average (8% of the insulator's calculated gap), mostly too low. That missed our marks, but beat predicting no change between like cases. Against 36 measured valence offsets at insulators, HSE06 was 0.73 eV off on average (36% of their size), mostly too low. That missed our marks, but beat predicting no change between like cases. HSE06's isotropic hyperfine couplings were a median of 22% from 9 measured ones. That missed our marks, but beat predicting no change between like cases."], "members": [{"member": "0.8 Å into the Si₀.₅Ge₀.₅ from interface 2, relaxed Si₀.₅Ge₀.₅(001) under SiO₂ (at Si1, which was bonded to two O, one Ge and one Si)", "note": "In HSE06's charge −1 and −2 a neighbouring Si has moved into the vacant site and left its own, which makes another defect. So a level between such a charge and another joins two different defects. In HSE06 these atoms have left their sites in the clean stack, by up to 2.4 Å: in charge +2 and +1, O144. The energies and levels of such a charge include that rearrangement. In charge +1 and 0 the atoms ended in different forms in HSE06 and r²SCAN, so part of their difference is one of structure. A cell of twice the area moves HSE06's energy of charge −1 by -0.16 eV, so the values aren't converged to better than that.", "HSE06": 0.72, "HISS": 1.06, "TASK": 0.68, "r²SCAN": 0.47}, {"member": "1.8 Å into the Si₀.₅Ge₀.₅ from interface 2, relaxed Si₀.₅Ge₀.₅(001) under SiO₂ (at Si10, which was bonded to two Si, one Ge and one O)", "note": "In HSE06's charge +2 and +1 a neighbouring O has moved into the vacant site and left its own, which makes another defect. So a level between such a charge and another joins two different defects. In HSE06 these atoms have left their sites in the clean stack, by up to 2.3 Å: in charge +1, O110. The energies and levels of such a charge include that rearrangement. A cell of twice the area moves HSE06's energy of charge 0 by -0.32 eV and −1 by -0.15 eV, so the values aren't converged to better than that.", "HSE06": 0.69, "HISS": 1.03, "TASK": 0.65, "r²SCAN": 0.46}, {"member": "3.3 Å into the Si₀.₅Ge₀.₅ from interface 2, relaxed Si₀.₅Ge₀.₅(001) under SiO₂ (at Si17, which was bonded to two Ge and two Si)", "note": "In r²SCAN charge 0 lies 0.98 eV lower, by its relaxation alone, once the defect has moved to a site nearby, which isn't counted here. In r²SCAN charge −1 lies 0.94 eV lower, by its relaxation alone, once the defect has moved to a site nearby, which isn't counted here. In r²SCAN charge −2 lies 0.93 eV lower, by its relaxation alone, once the defect has moved to a site nearby, which isn't counted here. In HSE06 these atoms have left their sites in the clean stack, by up to 2.8 Å: in charge 0, Si6. The energies and levels of such a charge include that rearrangement. In charge 0 the atoms ended in different forms in HSE06 and r²SCAN, so part of their difference is one of structure.", "HSE06": 0.8, "HISS": 1.15, "TASK": 0.79, "r²SCAN": 0.59}, {"member": "4.9 Å into the Si₀.₅Ge₀.₅ from interface 2, relaxed Si₀.₅Ge₀.₅(001) under SiO₂ (at Si30, which was bonded to two Ge and two Si)", "note": "In HSE06 these two charges are never the lowest together. In HSE06's charge −2 every held start rebonded, so that the defect left the site at which it was made, or spread into the glass. A level to a charge that stayed includes that rearrangement, which needn't be undone when the carrier returns. In r²SCAN charge −1 lies 0.91 eV lower, by its relaxation alone, once the defect has moved to a site nearby, which isn't counted here. In HSE06's charge −2 the defect's rebonding has left Ge24 short of a bond, about 5 Å away and 3.2 Å into the Si₀.₅Ge₀.₅ from interface 2, relaxed Si₀.₅Ge₀.₅(001) under SiO₂. A carrier on such an atom counts as staying at the defect, but the place given and the model of the images don't follow it there. A cell of twice the area moves HSE06's energy of charge +1 by +0.24 eV, so the values aren't converged to better than that.", "HSE06": -0.08, "HISS": -0.04, "TASK": -0.31, "r²SCAN": -0.26}, {"member": "8.9 Å into the Si₀.₅Ge₀.₅ from interface 2, relaxed Si₀.₅Ge₀.₅(001) under SiO₂ (at Si51, which was bonded to two Ge and two Si)", "note": "In r²SCAN charge −3 lies 0.27 eV lower, by its relaxation alone, once the defect has moved to a site nearby, which isn't counted here. In charge −4 the atoms ended in different forms in HSE06 and r²SCAN, so part of their difference is one of structure. A cell of twice the area moves HSE06's energy of charge −1 by +0.15 eV, so the values aren't converged to better than that.", "HSE06": 0.51, "HISS": 0.79, "TASK": 0.34, "r²SCAN": 0.35}], "agreement": {"margin": 0.05, "HISS against HSE06": {"on_each_member's_sign": {"agree": 4, "disagree": 0, "too_close_to_tell": 1}, "on_each_pair's_order": {"agree": 9, "disagree": 0, "too_close_to_tell": 1}, "mean_difference": 0.27, "mean_absolute_difference_as_percent_of_the_mean_size": 48.2, "mean_absolute_difference_in_changes_between_members_as_percent_of_their_mean_size": 34.5}, "TASK against HSE06": {"on_each_member's_sign": {"agree": 5, "disagree": 0}, "on_each_pair's_order": {"agree": 9, "disagree": 0, "too_close_to_tell": 1}, "mean_difference": -0.098, "mean_absolute_difference_as_percent_of_the_mean_size": 17.5, "mean_absolute_difference_in_changes_between_members_as_percent_of_their_mean_size": 28.9}, "r²SCAN against HSE06": {"on_each_member's_sign": {"agree": 5, "disagree": 0}, "on_each_pair's_order": {"agree": 9, "disagree": 0, "too_close_to_tell": 1}, "mean_difference": -0.206, "mean_absolute_difference_as_percent_of_the_mean_size": 36.8, "mean_absolute_difference_in_changes_between_members_as_percent_of_their_mean_size": 11.7}}}, {"quantity": "the formation energy of charge +2, in eV, with atoms exchanged with their elements and the Fermi level at the valence edge of Si₀.₅Ge₀.₅", "methods_and_checks": ["Plane-wave PAW DFT, with waves that fade out about a cutoff of 510 eV and end at 561, the one k-point (¼, ¼, ¼) and 0.01 eV of Gaussian smearing. The meta-GGA r²SCAN and the screened hybrid HSE06 each relaxed all the atoms, at a fixed lattice. Each cell is a periodic stack of 200 to 350 atoms or so, and a charge's images are corrected for in a model of layered dielectrics. Each charge has the lowest form that a search found near that site with the charge kept at the defect. Where a level lies outside the stack's gap, one of its charges is only metastable, and may lie several eV over a form that gives its carrier to the bands. A layer's band edges are calculated apart, in the same functional on a k-mesh, and lined up by the potential at its inner atoms. They are the bulk material's, and lack a thin layer's confinement, though a monolayer's are those of the lone sheet. A crystal's have r²SCAN's shift from spin–orbit coupling, which nothing else has, and a glass's lie in the tails of its bands. Against 10 measured levels of dangling bonds at Si and SiC under SiO₂, HSE06 was 0.58 eV off on average (28% of the gap). That failed our check, as it did no better between like cases than predicting no change. On Si its +1/0 levels were on average 0.31 eV too low (28%), and its 0/−1 levels 0.13 eV too high (12%). On SiC those of a C adatom over a second-layer C, which may not be the measured centre, were 2.01 eV too high (62%). Against 46 measured levels of main-group defects in bulk crystals, placed in the middle of such stacks' channels, HSE06 gave a value for 43, and was 0.13 eV off on average (7% of the gap). That missed our marks, but beat predicting no change between like cases. Against 24 measured levels of transition metals placed likewise, HSE06 was 0.18 eV off on average (13% of the gap). That passed our check. Against 9 measured levels in insulators, which are less surely assigned, HSE06 gave a value for 7, and was 0.54 eV off on average (8% of the insulator's calculated gap), mostly too low. That missed our marks, but beat predicting no change between like cases. Against 36 measured valence offsets at insulators, HSE06 was 0.73 eV off on average (36% of their size), mostly too low. That missed our marks, but beat predicting no change between like cases. HSE06's isotropic hyperfine couplings were a median of 22% from 9 measured ones. That missed our marks, but beat predicting no change between like cases."], "members": [{"member": "0.8 Å into the Si₀.₅Ge₀.₅ from interface 2, relaxed Si₀.₅Ge₀.₅(001) under SiO₂ (at Si1, which was bonded to two O, one Ge and one Si)", "note": "In HSE06's charge −1 and −2 a neighbouring Si has moved into the vacant site and left its own, which makes another defect. So a level between such a charge and another joins two different defects. In HSE06 these atoms have left their sites in the clean stack, by up to 2.4 Å: in charge +2 and +1, O144. The energies and levels of such a charge include that rearrangement. In charge +1 and 0 the atoms ended in different forms in HSE06 and r²SCAN, so part of their difference is one of structure. A cell of twice the area moves HSE06's energy of charge −1 by -0.16 eV, so the values aren't converged to better than that.", "HSE06": 3.26, "HISS": 3.45, "r²SCAN": 3.45}, {"member": "1.8 Å into the Si₀.₅Ge₀.₅ from interface 2, relaxed Si₀.₅Ge₀.₅(001) under SiO₂ (at Si10, which was bonded to two Si, one Ge and one O)", "note": "In HSE06's charge +2 and +1 a neighbouring O has moved into the vacant site and left its own, which makes another defect. So a level between such a charge and another joins two different defects. In HSE06 these atoms have left their sites in the clean stack, by up to 2.3 Å: in charge +1, O110. The energies and levels of such a charge include that rearrangement. A cell of twice the area moves HSE06's energy of charge 0 by -0.32 eV and −1 by -0.15 eV, so the values aren't converged to better than that.", "HSE06": 3.05, "HISS": 3.1, "r²SCAN": 3.4}], "agreement": {"margin": 0.05, "all methods": {"on_each_member's_sign": {"agree": 2, "disagree": 0}, "on_each_pair's_order": {"agree": 0, "disagree": 0, "too_close_to_tell": 1}}, "HISS against HSE06": {"on_each_member's_sign": {"agree": 2, "disagree": 0}, "on_each_pair's_order": {"agree": 1, "disagree": 0}, "mean_difference": 0.12, "mean_absolute_difference_as_percent_of_the_mean_size": 3.8, "mean_absolute_difference_in_changes_between_members_as_percent_of_their_mean_size": 66.7}, "r²SCAN against HSE06": {"on_each_member's_sign": {"agree": 2, "disagree": 0}, "on_each_pair's_order": {"agree": 0, "disagree": 0, "too_close_to_tell": 1}, "mean_difference": 0.27, "mean_absolute_difference_as_percent_of_the_mean_size": 8.6, "mean_absolute_difference_in_changes_between_members_as_percent_of_their_mean_size": 76.2}}}, {"quantity": "the formation energy of charge +1, in eV, with atoms exchanged with their elements and the Fermi level at the valence edge of Si₀.₅Ge₀.₅", "methods_and_checks": ["Plane-wave PAW DFT, with waves that fade out about a cutoff of 510 eV and end at 561, the one k-point (¼, ¼, ¼) and 0.01 eV of Gaussian smearing. The meta-GGA r²SCAN and the screened hybrid HSE06 each relaxed all the atoms, at a fixed lattice. Each cell is a periodic stack of 200 to 350 atoms or so, and a charge's images are corrected for in a model of layered dielectrics. Each charge has the lowest form that a search found near that site with the charge kept at the defect. Where a level lies outside the stack's gap, one of its charges is only metastable, and may lie several eV over a form that gives its carrier to the bands. A layer's band edges are calculated apart, in the same functional on a k-mesh, and lined up by the potential at its inner atoms. They are the bulk material's, and lack a thin layer's confinement, though a monolayer's are those of the lone sheet. A crystal's have r²SCAN's shift from spin–orbit coupling, which nothing else has, and a glass's lie in the tails of its bands. Against 10 measured levels of dangling bonds at Si and SiC under SiO₂, HSE06 was 0.58 eV off on average (28% of the gap). That failed our check, as it did no better between like cases than predicting no change. On Si its +1/0 levels were on average 0.31 eV too low (28%), and its 0/−1 levels 0.13 eV too high (12%). On SiC those of a C adatom over a second-layer C, which may not be the measured centre, were 2.01 eV too high (62%). Against 46 measured levels of main-group defects in bulk crystals, placed in the middle of such stacks' channels, HSE06 gave a value for 43, and was 0.13 eV off on average (7% of the gap). That missed our marks, but beat predicting no change between like cases. Against 24 measured levels of transition metals placed likewise, HSE06 was 0.18 eV off on average (13% of the gap). That passed our check. Against 9 measured levels in insulators, which are less surely assigned, HSE06 gave a value for 7, and was 0.54 eV off on average (8% of the insulator's calculated gap), mostly too low. That missed our marks, but beat predicting no change between like cases. Against 36 measured valence offsets at insulators, HSE06 was 0.73 eV off on average (36% of their size), mostly too low. That missed our marks, but beat predicting no change between like cases. HSE06's isotropic hyperfine couplings were a median of 22% from 9 measured ones. That missed our marks, but beat predicting no change between like cases."], "members": [{"member": "0.8 Å into the Si₀.₅Ge₀.₅ from interface 2, relaxed Si₀.₅Ge₀.₅(001) under SiO₂ (at Si1, which was bonded to two O, one Ge and one Si)", "note": "In HSE06's charge −1 and −2 a neighbouring Si has moved into the vacant site and left its own, which makes another defect. So a level between such a charge and another joins two different defects. In HSE06 these atoms have left their sites in the clean stack, by up to 2.4 Å: in charge +2 and +1, O144. The energies and levels of such a charge include that rearrangement. In charge +1 and 0 the atoms ended in different forms in HSE06 and r²SCAN, so part of their difference is one of structure. A cell of twice the area moves HSE06's energy of charge −1 by -0.16 eV, so the values aren't converged to better than that.", "HSE06": 2.92, "HISS": 3.12, "r²SCAN": 3.01}, {"member": "1.8 Å into the Si₀.₅Ge₀.₅ from interface 2, relaxed Si₀.₅Ge₀.₅(001) under SiO₂ (at Si10, which was bonded to two Si, one Ge and one O)", "note": "In HSE06's charge +2 and +1 a neighbouring O has moved into the vacant site and left its own, which makes another defect. So a level between such a charge and another joins two different defects. In HSE06 these atoms have left their sites in the clean stack, by up to 2.3 Å: in charge +1, O110. The energies and levels of such a charge include that rearrangement. A cell of twice the area moves HSE06's energy of charge 0 by -0.32 eV and −1 by -0.15 eV, so the values aren't converged to better than that.", "HSE06": 2.74, "HISS": 2.83, "r²SCAN": 2.91}, {"member": "3.3 Å into the Si₀.₅Ge₀.₅ from interface 2, relaxed Si₀.₅Ge₀.₅(001) under SiO₂ (at Si17, which was bonded to two Ge and two Si)", "note": "In r²SCAN charge 0 lies 0.98 eV lower, by its relaxation alone, once the defect has moved to a site nearby, which isn't counted here. In r²SCAN charge −1 lies 0.94 eV lower, by its relaxation alone, once the defect has moved to a site nearby, which isn't counted here. In r²SCAN charge −2 lies 0.93 eV lower, by its relaxation alone, once the defect has moved to a site nearby, which isn't counted here. In HSE06 these atoms have left their sites in the clean stack, by up to 2.8 Å: in charge 0, Si6. The energies and levels of such a charge include that rearrangement. In charge 0 the atoms ended in different forms in HSE06 and r²SCAN, so part of their difference is one of structure.", "HSE06": 3.55, "HISS": 3.85, "r²SCAN": 3.52}, {"member": "4.9 Å into the Si₀.₅Ge₀.₅ from interface 2, relaxed Si₀.₅Ge₀.₅(001) under SiO₂ (at Si30, which was bonded to two Ge and two Si)", "note": "In HSE06's charge −2 every held start rebonded, so that the defect left the site at which it was made, or spread into the glass. A level to a charge that stayed includes that rearrangement, which needn't be undone when the carrier returns. In r²SCAN charge −1 lies 0.91 eV lower, by its relaxation alone, once the defect has moved to a site nearby, which isn't counted here. In HSE06's charge −2 the defect's rebonding has left Ge24 short of a bond, about 5 Å away and 3.2 Å into the Si₀.₅Ge₀.₅ from interface 2, relaxed Si₀.₅Ge₀.₅(001) under SiO₂. A carrier on such an atom counts as staying at the defect, but the place given and the model of the images don't follow it there. A cell of twice the area moves HSE06's energy of charge +1 by +0.24 eV, so the values aren't converged to better than that.", "HSE06": 3.07, "HISS": 3.47, "r²SCAN": 3.04}, {"member": "8.9 Å into the Si₀.₅Ge₀.₅ from interface 2, relaxed Si₀.₅Ge₀.₅(001) under SiO₂ (at Si51, which was bonded to two Ge and two Si)", "note": "In r²SCAN charge −3 lies 0.27 eV lower, by its relaxation alone, once the defect has moved to a site nearby, which isn't counted here. In charge −4 the atoms ended in different forms in HSE06 and r²SCAN, so part of their difference is one of structure. A cell of twice the area moves HSE06's energy of charge −1 by +0.15 eV, so the values aren't converged to better than that.", "HSE06": 3.86, "HISS": 4.16, "r²SCAN": 3.81}], "agreement": {"margin": 0.05, "all methods": {"on_each_member's_sign": {"agree": 5, "disagree": 0}, "on_each_pair's_order": {"agree": 9, "disagree": 0, "too_close_to_tell": 1}}, "HISS against HSE06": {"on_each_member's_sign": {"agree": 5, "disagree": 0}, "on_each_pair's_order": {"agree": 10, "disagree": 0}, "mean_difference": 0.258, "mean_absolute_difference_as_percent_of_the_mean_size": 8.0, "mean_absolute_difference_in_changes_between_members_as_percent_of_their_mean_size": 25.1}, "r²SCAN against HSE06": {"on_each_member's_sign": {"agree": 5, "disagree": 0}, "on_each_pair's_order": {"agree": 9, "disagree": 0, "too_close_to_tell": 1}, "mean_difference": 0.03, "mean_absolute_difference_as_percent_of_the_mean_size": 2.3, "mean_absolute_difference_in_changes_between_members_as_percent_of_their_mean_size": 19.5}}}, {"quantity": "the formation energy of charge 0, in eV, with atoms exchanged with their elements", "methods_and_checks": ["Plane-wave PAW DFT, with waves that fade out about a cutoff of 510 eV and end at 561, the one k-point (¼, ¼, ¼) and 0.01 eV of Gaussian smearing. The meta-GGA r²SCAN and the screened hybrid HSE06 each relaxed all the atoms, at a fixed lattice. Each cell is a periodic stack of 200 to 350 atoms or so, and a charge's images are corrected for in a model of layered dielectrics. Each charge has the lowest form that a search found near that site with the charge kept at the defect. Where a level lies outside the stack's gap, one of its charges is only metastable, and may lie several eV over a form that gives its carrier to the bands. A layer's band edges are calculated apart, in the same functional on a k-mesh, and lined up by the potential at its inner atoms. They are the bulk material's, and lack a thin layer's confinement, though a monolayer's are those of the lone sheet. A crystal's have r²SCAN's shift from spin–orbit coupling, which nothing else has, and a glass's lie in the tails of its bands. Against 10 measured levels of dangling bonds at Si and SiC under SiO₂, HSE06 was 0.58 eV off on average (28% of the gap). That failed our check, as it did no better between like cases than predicting no change. On Si its +1/0 levels were on average 0.31 eV too low (28%), and its 0/−1 levels 0.13 eV too high (12%). On SiC those of a C adatom over a second-layer C, which may not be the measured centre, were 2.01 eV too high (62%). Against 46 measured levels of main-group defects in bulk crystals, placed in the middle of such stacks' channels, HSE06 gave a value for 43, and was 0.13 eV off on average (7% of the gap). That missed our marks, but beat predicting no change between like cases. Against 24 measured levels of transition metals placed likewise, HSE06 was 0.18 eV off on average (13% of the gap). That passed our check. Against 9 measured levels in insulators, which are less surely assigned, HSE06 gave a value for 7, and was 0.54 eV off on average (8% of the insulator's calculated gap), mostly too low. That missed our marks, but beat predicting no change between like cases. Against 36 measured valence offsets at insulators, HSE06 was 0.73 eV off on average (36% of their size), mostly too low. That missed our marks, but beat predicting no change between like cases. HSE06's isotropic hyperfine couplings were a median of 22% from 9 measured ones. That missed our marks, but beat predicting no change between like cases."], "members": [{"member": "0.8 Å into the Si₀.₅Ge₀.₅ from interface 2, relaxed Si₀.₅Ge₀.₅(001) under SiO₂ (at Si1, which was bonded to two O, one Ge and one Si)", "note": "In HSE06's charge −1 and −2 a neighbouring Si has moved into the vacant site and left its own, which makes another defect. So a level between such a charge and another joins two different defects. In HSE06 these atoms have left their sites in the clean stack, by up to 2.4 Å: in charge +2 and +1, O144. The energies and levels of such a charge include that rearrangement. In charge +1 and 0 the atoms ended in different forms in HSE06 and r²SCAN, so part of their difference is one of structure. A cell of twice the area moves HSE06's energy of charge −1 by -0.16 eV, so the values aren't converged to better than that.", "HSE06": 2.7, "HISS": 3.16, "r²SCAN": 2.63}, {"member": "1.8 Å into the Si₀.₅Ge₀.₅ from interface 2, relaxed Si₀.₅Ge₀.₅(001) under SiO₂ (at Si10, which was bonded to two Si, one Ge and one O)", "note": "In HSE06's charge +2 and +1 a neighbouring O has moved into the vacant site and left its own, which makes another defect. So a level between such a charge and another joins two different defects. In HSE06 these atoms have left their sites in the clean stack, by up to 2.3 Å: in charge +1, O110. The energies and levels of such a charge include that rearrangement. A cell of twice the area moves HSE06's energy of charge 0 by -0.32 eV and −1 by -0.15 eV, so the values aren't converged to better than that.", "HSE06": 2.76, "HISS": 3.2, "r²SCAN": 2.63}, {"member": "3.3 Å into the Si₀.₅Ge₀.₅ from interface 2, relaxed Si₀.₅Ge₀.₅(001) under SiO₂ (at Si17, which was bonded to two Ge and two Si)", "note": "In r²SCAN charge 0 lies 0.98 eV lower, by its relaxation alone, once the defect has moved to a site nearby, which isn't counted here. In r²SCAN charge −1 lies 0.94 eV lower, by its relaxation alone, once the defect has moved to a site nearby, which isn't counted here. In r²SCAN charge −2 lies 0.93 eV lower, by its relaxation alone, once the defect has moved to a site nearby, which isn't counted here. In HSE06 these atoms have left their sites in the clean stack, by up to 2.8 Å: in charge 0, Si6. The energies and levels of such a charge include that rearrangement. In charge 0 the atoms ended in different forms in HSE06 and r²SCAN, so part of their difference is one of structure.", "HSE06": 3.32, "HISS": 3.8, "r²SCAN": 3.3}, {"member": "4.9 Å into the Si₀.₅Ge₀.₅ from interface 2, relaxed Si₀.₅Ge₀.₅(001) under SiO₂ (at Si30, which was bonded to two Ge and two Si)", "note": "In HSE06's charge −2 every held start rebonded, so that the defect left the site at which it was made, or spread into the glass. A level to a charge that stayed includes that rearrangement, which needn't be undone when the carrier returns. In r²SCAN charge −1 lies 0.91 eV lower, by its relaxation alone, once the defect has moved to a site nearby, which isn't counted here. In HSE06's charge −2 the defect's rebonding has left Ge24 short of a bond, about 5 Å away and 3.2 Å into the Si₀.₅Ge₀.₅ from interface 2, relaxed Si₀.₅Ge₀.₅(001) under SiO₂. A carrier on such an atom counts as staying at the defect, but the place given and the model of the images don't follow it there. A cell of twice the area moves HSE06's energy of charge +1 by +0.24 eV, so the values aren't converged to better than that.", "HSE06": 2.8, "HISS": 3.43, "r²SCAN": 2.72}, {"member": "8.9 Å into the Si₀.₅Ge₀.₅ from interface 2, relaxed Si₀.₅Ge₀.₅(001) under SiO₂ (at Si51, which was bonded to two Ge and two Si)", "note": "In r²SCAN charge −3 lies 0.27 eV lower, by its relaxation alone, once the defect has moved to a site nearby, which isn't counted here. In charge −4 the atoms ended in different forms in HSE06 and r²SCAN, so part of their difference is one of structure. A cell of twice the area moves HSE06's energy of charge −1 by +0.15 eV, so the values aren't converged to better than that.", "HSE06": 3.81, "HISS": 4.21, "r²SCAN": 3.6}], "agreement": {"margin": 0.05, "all methods": {"on_each_member's_sign": {"agree": 5, "disagree": 0}, "on_each_pair's_order": {"agree": 8, "disagree": 0, "too_close_to_tell": 2}}, "HISS against HSE06": {"on_each_member's_sign": {"agree": 5, "disagree": 0}, "on_each_pair's_order": {"agree": 8, "disagree": 0, "too_close_to_tell": 2}, "mean_difference": 0.482, "mean_absolute_difference_as_percent_of_the_mean_size": 15.7, "mean_absolute_difference_in_changes_between_members_as_percent_of_their_mean_size": 18.0}, "r²SCAN against HSE06": {"on_each_member's_sign": {"agree": 5, "disagree": 0}, "on_each_pair's_order": {"agree": 8, "disagree": 0, "too_close_to_tell": 2}, "mean_difference": -0.102, "mean_absolute_difference_as_percent_of_the_mean_size": 3.3, "mean_absolute_difference_in_changes_between_members_as_percent_of_their_mean_size": 15.8}}}, {"quantity": "the formation energy of charge −1, in eV, with atoms exchanged with their elements and the Fermi level at the valence edge of Si₀.₅Ge₀.₅", "methods_and_checks": ["Plane-wave PAW DFT, with waves that fade out about a cutoff of 510 eV and end at 561, the one k-point (¼, ¼, ¼) and 0.01 eV of Gaussian smearing. The meta-GGA r²SCAN and the screened hybrid HSE06 each relaxed all the atoms, at a fixed lattice. Each cell is a periodic stack of 200 to 350 atoms or so, and a charge's images are corrected for in a model of layered dielectrics. Each charge has the lowest form that a search found near that site with the charge kept at the defect. Where a level lies outside the stack's gap, one of its charges is only metastable, and may lie several eV over a form that gives its carrier to the bands. A layer's band edges are calculated apart, in the same functional on a k-mesh, and lined up by the potential at its inner atoms. They are the bulk material's, and lack a thin layer's confinement, though a monolayer's are those of the lone sheet. A crystal's have r²SCAN's shift from spin–orbit coupling, which nothing else has, and a glass's lie in the tails of its bands. Against 10 measured levels of dangling bonds at Si and SiC under SiO₂, HSE06 was 0.58 eV off on average (28% of the gap). That failed our check, as it did no better between like cases than predicting no change. On Si its +1/0 levels were on average 0.31 eV too low (28%), and its 0/−1 levels 0.13 eV too high (12%). On SiC those of a C adatom over a second-layer C, which may not be the measured centre, were 2.01 eV too high (62%). Against 46 measured levels of main-group defects in bulk crystals, placed in the middle of such stacks' channels, HSE06 gave a value for 43, and was 0.13 eV off on average (7% of the gap). That missed our marks, but beat predicting no change between like cases. Against 24 measured levels of transition metals placed likewise, HSE06 was 0.18 eV off on average (13% of the gap). That passed our check. Against 9 measured levels in insulators, which are less surely assigned, HSE06 gave a value for 7, and was 0.54 eV off on average (8% of the insulator's calculated gap), mostly too low. That missed our marks, but beat predicting no change between like cases. Against 36 measured valence offsets at insulators, HSE06 was 0.73 eV off on average (36% of their size), mostly too low. That missed our marks, but beat predicting no change between like cases. HSE06's isotropic hyperfine couplings were a median of 22% from 9 measured ones. That missed our marks, but beat predicting no change between like cases."], "members": [{"member": "0.8 Å into the Si₀.₅Ge₀.₅ from interface 2, relaxed Si₀.₅Ge₀.₅(001) under SiO₂ (at Si1, which was bonded to two O, one Ge and one Si)", "note": "In HSE06's charge −1 and −2 a neighbouring Si has moved into the vacant site and left its own, which makes another defect. So a level between such a charge and another joins two different defects. In HSE06 these atoms have left their sites in the clean stack, by up to 2.4 Å: in charge +2 and +1, O144. The energies and levels of such a charge include that rearrangement. In charge +1 and 0 the atoms ended in different forms in HSE06 and r²SCAN, so part of their difference is one of structure. A cell of twice the area moves HSE06's energy of charge −1 by -0.16 eV, so the values aren't converged to better than that.", "HSE06": 3.02, "HISS": 3.62, "r²SCAN": 2.65}, {"member": "1.8 Å into the Si₀.₅Ge₀.₅ from interface 2, relaxed Si₀.₅Ge₀.₅(001) under SiO₂ (at Si10, which was bonded to two Si, one Ge and one O)", "note": "In HSE06's charge +2 and +1 a neighbouring O has moved into the vacant site and left its own, which makes another defect. So a level between such a charge and another joins two different defects. In HSE06 these atoms have left their sites in the clean stack, by up to 2.3 Å: in charge +1, O110. The energies and levels of such a charge include that rearrangement. A cell of twice the area moves HSE06's energy of charge 0 by -0.32 eV and −1 by -0.15 eV, so the values aren't converged to better than that.", "HSE06": 3.01, "HISS": 3.61, "r²SCAN": 2.64}, {"member": "3.3 Å into the Si₀.₅Ge₀.₅ from interface 2, relaxed Si₀.₅Ge₀.₅(001) under SiO₂ (at Si17, which was bonded to two Ge and two Si)", "note": "In r²SCAN charge 0 lies 0.98 eV lower, by its relaxation alone, once the defect has moved to a site nearby, which isn't counted here. In r²SCAN charge −1 lies 0.94 eV lower, by its relaxation alone, once the defect has moved to a site nearby, which isn't counted here. In r²SCAN charge −2 lies 0.93 eV lower, by its relaxation alone, once the defect has moved to a site nearby, which isn't counted here. In HSE06 these atoms have left their sites in the clean stack, by up to 2.8 Å: in charge 0, Si6. The energies and levels of such a charge include that rearrangement. In charge 0 the atoms ended in different forms in HSE06 and r²SCAN, so part of their difference is one of structure.", "HSE06": 3.7, "HISS": 4.39, "r²SCAN": 3.38}, {"member": "4.9 Å into the Si₀.₅Ge₀.₅ from interface 2, relaxed Si₀.₅Ge₀.₅(001) under SiO₂ (at Si30, which was bonded to two Ge and two Si)", "note": "In HSE06's charge −2 every held start rebonded, so that the defect left the site at which it was made, or spread into the glass. A level to a charge that stayed includes that rearrangement, which needn't be undone when the carrier returns. In r²SCAN charge −1 lies 0.91 eV lower, by its relaxation alone, once the defect has moved to a site nearby, which isn't counted here. In HSE06's charge −2 the defect's rebonding has left Ge24 short of a bond, about 5 Å away and 3.2 Å into the Si₀.₅Ge₀.₅ from interface 2, relaxed Si₀.₅Ge₀.₅(001) under SiO₂. A carrier on such an atom counts as staying at the defect, but the place given and the model of the images don't follow it there. A cell of twice the area moves HSE06's energy of charge +1 by +0.24 eV, so the values aren't converged to better than that.", "HSE06": 3.36, "HISS": 4.14, "r²SCAN": 3.04}, {"member": "8.9 Å into the Si₀.₅Ge₀.₅ from interface 2, relaxed Si₀.₅Ge₀.₅(001) under SiO₂ (at Si51, which was bonded to two Ge and two Si)", "note": "In r²SCAN charge −3 lies 0.27 eV lower, by its relaxation alone, once the defect has moved to a site nearby, which isn't counted here. In charge −4 the atoms ended in different forms in HSE06 and r²SCAN, so part of their difference is one of structure. A cell of twice the area moves HSE06's energy of charge −1 by +0.15 eV, so the values aren't converged to better than that.", "HSE06": 4.08, "HISS": 4.89, "r²SCAN": 3.69}], "agreement": {"margin": 0.05, "all methods": {"on_each_member's_sign": {"agree": 5, "disagree": 0}, "on_each_pair's_order": {"agree": 9, "disagree": 0, "too_close_to_tell": 1}}, "HISS against HSE06": {"on_each_member's_sign": {"agree": 5, "disagree": 0}, "on_each_pair's_order": {"agree": 9, "disagree": 0, "too_close_to_tell": 1}, "mean_difference": 0.696, "mean_absolute_difference_as_percent_of_the_mean_size": 20.3, "mean_absolute_difference_in_changes_between_members_as_percent_of_their_mean_size": 21.3}, "r²SCAN against HSE06": {"on_each_member's_sign": {"agree": 5, "disagree": 0}, "on_each_pair's_order": {"agree": 9, "disagree": 0, "too_close_to_tell": 1}, "mean_difference": -0.354, "mean_absolute_difference_as_percent_of_the_mean_size": 10.3, "mean_absolute_difference_in_changes_between_members_as_percent_of_their_mean_size": 6.7}}}, {"quantity": "the formation energy of charge −2, in eV, with atoms exchanged with their elements and the Fermi level at the valence edge of Si₀.₅Ge₀.₅", "methods_and_checks": ["Plane-wave PAW DFT, with waves that fade out about a cutoff of 510 eV and end at 561, the one k-point (¼, ¼, ¼) and 0.01 eV of Gaussian smearing. The meta-GGA r²SCAN and the screened hybrid HSE06 each relaxed all the atoms, at a fixed lattice. Each cell is a periodic stack of 200 to 350 atoms or so, and a charge's images are corrected for in a model of layered dielectrics. Each charge has the lowest form that a search found near that site with the charge kept at the defect. Where a level lies outside the stack's gap, one of its charges is only metastable, and may lie several eV over a form that gives its carrier to the bands. A layer's band edges are calculated apart, in the same functional on a k-mesh, and lined up by the potential at its inner atoms. They are the bulk material's, and lack a thin layer's confinement, though a monolayer's are those of the lone sheet. A crystal's have r²SCAN's shift from spin–orbit coupling, which nothing else has, and a glass's lie in the tails of its bands. Against 10 measured levels of dangling bonds at Si and SiC under SiO₂, HSE06 was 0.58 eV off on average (28% of the gap). That failed our check, as it did no better between like cases than predicting no change. On Si its +1/0 levels were on average 0.31 eV too low (28%), and its 0/−1 levels 0.13 eV too high (12%). On SiC those of a C adatom over a second-layer C, which may not be the measured centre, were 2.01 eV too high (62%). Against 46 measured levels of main-group defects in bulk crystals, placed in the middle of such stacks' channels, HSE06 gave a value for 43, and was 0.13 eV off on average (7% of the gap). That missed our marks, but beat predicting no change between like cases. Against 24 measured levels of transition metals placed likewise, HSE06 was 0.18 eV off on average (13% of the gap). That passed our check. Against 9 measured levels in insulators, which are less surely assigned, HSE06 gave a value for 7, and was 0.54 eV off on average (8% of the insulator's calculated gap), mostly too low. That missed our marks, but beat predicting no change between like cases. Against 36 measured valence offsets at insulators, HSE06 was 0.73 eV off on average (36% of their size), mostly too low. That missed our marks, but beat predicting no change between like cases. HSE06's isotropic hyperfine couplings were a median of 22% from 9 measured ones. That missed our marks, but beat predicting no change between like cases."], "members": [{"member": "0.8 Å into the Si₀.₅Ge₀.₅ from interface 2, relaxed Si₀.₅Ge₀.₅(001) under SiO₂ (at Si1, which was bonded to two O, one Ge and one Si)", "note": "In HSE06's charge −1 and −2 a neighbouring Si has moved into the vacant site and left its own, which makes another defect. So a level between such a charge and another joins two different defects. In HSE06 these atoms have left their sites in the clean stack, by up to 2.4 Å: in charge +2 and +1, O144. The energies and levels of such a charge include that rearrangement. In charge +1 and 0 the atoms ended in different forms in HSE06 and r²SCAN, so part of their difference is one of structure. A cell of twice the area moves HSE06's energy of charge −1 by -0.16 eV, so the values aren't converged to better than that.", "HSE06": 3.74, "HISS": 4.69, "r²SCAN": 3.12}, {"member": "1.8 Å into the Si₀.₅Ge₀.₅ from interface 2, relaxed Si₀.₅Ge₀.₅(001) under SiO₂ (at Si10, which was bonded to two Si, one Ge and one O)", "note": "In HSE06's charge +2 and +1 a neighbouring O has moved into the vacant site and left its own, which makes another defect. So a level between such a charge and another joins two different defects. In HSE06 these atoms have left their sites in the clean stack, by up to 2.3 Å: in charge +1, O110. The energies and levels of such a charge include that rearrangement. A cell of twice the area moves HSE06's energy of charge 0 by -0.32 eV and −1 by -0.15 eV, so the values aren't converged to better than that.", "HSE06": 3.7, "HISS": 4.64, "r²SCAN": 3.1}, {"member": "3.3 Å into the Si₀.₅Ge₀.₅ from interface 2, relaxed Si₀.₅Ge₀.₅(001) under SiO₂ (at Si17, which was bonded to two Ge and two Si)", "note": "In r²SCAN charge 0 lies 0.98 eV lower, by its relaxation alone, once the defect has moved to a site nearby, which isn't counted here. In r²SCAN charge −1 lies 0.94 eV lower, by its relaxation alone, once the defect has moved to a site nearby, which isn't counted here. In r²SCAN charge −2 lies 0.93 eV lower, by its relaxation alone, once the defect has moved to a site nearby, which isn't counted here. In HSE06 these atoms have left their sites in the clean stack, by up to 2.8 Å: in charge 0, Si6. The energies and levels of such a charge include that rearrangement. In charge 0 the atoms ended in different forms in HSE06 and r²SCAN, so part of their difference is one of structure.", "HSE06": 4.51, "HISS": 5.54, "r²SCAN": 3.97}, {"member": "4.9 Å into the Si₀.₅Ge₀.₅ from interface 2, relaxed Si₀.₅Ge₀.₅(001) under SiO₂ (at Si30, which was bonded to two Ge and two Si)", "note": "In HSE06's charge −2 every held start rebonded, so that the defect left the site at which it was made, or spread into the glass. A level to a charge that stayed includes that rearrangement, which needn't be undone when the carrier returns. In r²SCAN charge −1 lies 0.91 eV lower, by its relaxation alone, once the defect has moved to a site nearby, which isn't counted here. In HSE06's charge −2 the defect's rebonding has left Ge24 short of a bond, about 5 Å away and 3.2 Å into the Si₀.₅Ge₀.₅ from interface 2, relaxed Si₀.₅Ge₀.₅(001) under SiO₂. A carrier on such an atom counts as staying at the defect, but the place given and the model of the images don't follow it there. A cell of twice the area moves HSE06's energy of charge +1 by +0.24 eV, so the values aren't converged to better than that.", "HSE06": 3.28, "HISS": 4.1, "r²SCAN": 2.77}, {"member": "8.9 Å into the Si₀.₅Ge₀.₅ from interface 2, relaxed Si₀.₅Ge₀.₅(001) under SiO₂ (at Si51, which was bonded to two Ge and two Si)", "note": "In r²SCAN charge −3 lies 0.27 eV lower, by its relaxation alone, once the defect has moved to a site nearby, which isn't counted here. In charge −4 the atoms ended in different forms in HSE06 and r²SCAN, so part of their difference is one of structure. A cell of twice the area moves HSE06's energy of charge −1 by +0.15 eV, so the values aren't converged to better than that.", "HSE06": 4.59, "HISS": 5.68, "r²SCAN": 4.04}], "agreement": {"margin": 0.05, "all methods": {"on_each_member's_sign": {"agree": 5, "disagree": 0}, "on_each_pair's_order": {"agree": 9, "disagree": 0, "too_close_to_tell": 1}}, "HISS against HSE06": {"on_each_member's_sign": {"agree": 5, "disagree": 0}, "on_each_pair's_order": {"agree": 9, "disagree": 0, "too_close_to_tell": 1}, "mean_difference": 0.966, "mean_absolute_difference_as_percent_of_the_mean_size": 24.4, "mean_absolute_difference_in_changes_between_members_as_percent_of_their_mean_size": 18.4}, "r²SCAN against HSE06": {"on_each_member's_sign": {"agree": 5, "disagree": 0}, "on_each_pair's_order": {"agree": 9, "disagree": 0, "too_close_to_tell": 1}, "mean_difference": -0.564, "mean_absolute_difference_as_percent_of_the_mean_size": 14.2, "mean_absolute_difference_in_changes_between_members_as_percent_of_their_mean_size": 8.2}}}]}